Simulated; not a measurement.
{"material": "amorphous SiO₂/largely crystalline HfO₂ with an oxide layer of 50% Ce and 50% In", "family": "dipole layers between amorphous silica and largely crystalline hafnia", "design": {"dopant": "Ce", "codopant": "In", "share": 50}, "added_cations_1e14_per_cm2": {"Ce": 3.63, "In": 3.63}, "method": "Learned potentials made this structure. NEP89 quenched the two films, and PET-MAD relaxed them, and then, with every mass set to 25 u, melted the middle of the stack at 5000 K, held it at 3200 K for 4.5 ps, cooled it to 1400 K in 9 ps and then to 100 K, and relaxed it. r²SCAN at 500 eV (PAW, Γ point, dipole correction) then relaxed it for up to 12 steps, towards 0.12 eV/Å. Atoms tagged 0 stayed where the potentials put them, and those tagged 2 moved as one body. The undoped stacks' and crystalline oxides' values were calculated beforehand in the DFT code, with the same PAW files. A threshold shift is the vacuum step of a blank, which is the same stack with a layer of HfO₂, less this stack's.", "check_against_measurements": "This method missed its check: for six elements, differences between mean shifts were 0.32 V off, where 0.25 was allowed and predicting no change gives 0.44. That supports a large change's direction, and not its size. The other quantities are unchecked. No measured shift was compared for Ce. No measured shift was compared for In.", "limits": "There is no silicon channel, gate metal or fixed charge, and the layer was put at the interface by hand. The potentials have no explicit long-range electrostatics. PET-MAD's energies favour large dipoles more than r²SCAN's do, so it probably exaggerates differences between layers. The slab's free faces can set its gap. The melt's height is fixed by an assumed volume for each oxide, which the added thickness mostly repeats.", "note": "This is one small glass. Its step scatters from glass to glass by 0.6 to 1.2 V, depending on the layer, so only the mean of many is a prediction. A state's shares are as the DFT code divides it among the atoms, and another division would give other shares.", "zero_of_the_shifts": "The blank only adds HfO₂ to HfO₂, which should shift nothing, yet its vacuum step lies 0.26 ± 0.05 V from that of the stack with no layer, for an unknown cause. So the zero of these shifts is unsure by about that much, and those from the blank were mostly more negative than the measured ones.", "threshold_shift_of_all_cells_V": {"mean": -0.339, "standard_error": 0.061, "cells": 121, "mean_from_the_stack_with_no_layer": -0.083}, "r2SCAN": {"vacuum_step_hafnia_less_silica_eV": -0.693, "slab_gap_eV": 1.152, "highest_filled_state_shares": {"O": 0.95, "Si": 0.0, "Hf": 0.05, "Ce": 0.0, "In": 0.0}, "lowest_empty_state_shares": {"O": 0.04, "Si": 0.0, "Hf": 0.0, "Ce": 0.96, "In": 0.0}, "threshold_shift_V": -0.075, "largest_force_left_eV_per_angstrom": 0.077, "dopants": {"Ce": {"effective_coordination_number": 3.95, "oxygen_bond_angstrom": 2.154, "share_of_its_oxygens_on_Si": 0.63, "share_of_its_oxygens_on_Hf": 0.37}, "In": {"effective_coordination_number": 4.51, "oxygen_bond_angstrom": 2.121, "share_of_its_oxygens_on_Si": 0.44, "share_of_its_oxygens_on_Hf": 0.5}}, "Si_O_Si_bridges": 39, "oxygens_on_one_Si": 19, "O_O_bonds": 0}, "structure_from_the_learned_potentials": {"cell_angstrom": [10.5, 10.5, 29.0], "elements": "O Si Si O O Si Si O O Si O O O O O O Si Si O O O O O Si O O O O O Si O O Si Si Si O O O O O Si O Si O O Si O Si O O O O O O Si Si Si O Si O Si O O O O O Si Si Si O O O O O Hf O O O O O Hf O Hf O Hf O O O O Hf O O O O O Hf O Hf Hf O Hf O O Hf Hf O O O O Hf O O Hf O O Hf Hf O Hf Hf O Hf Hf O O O Hf O O O O Hf O Hf O O Hf Hf O O O O O O O Ce Ce O O In O O O O In O Ce O O In O O Ce O In O", "tags": "1000100101101101111100110000111110100111001011001001100111001011001001112222122121212212112222211222212112121122122112121111112121122112221111111111111111111111111111", "positions_angstrom": [[4.471, 9.146, 16.54], [0.858, 0.258, 6.431], [0.683, 7.931, 6.083], [0.767, 7.976, 7.713], [7.053, 2.378, 12.373], [5.648, 7.048, 6.338], [1.409, 3.101, 6.496], [1.772, 4.966, 9.898], [6.904, 7.275, 5.285], [5.272, 9.088, 12.426], [9.194, 5.519, 11.598], [8.52, 2.298, 7.959], [4.606, 9.131, 14.003], [5.718, 0.174, 12.075], [2.857, 6.079, 7.803], [6.867, 8.632, 12.667], [9.042, 5.11, 18.207], [5.538, 9.404, 15.356], [8.737, 7.908, 10.839], [1.746, 8.901, 10.116], [10.346, 3.455, 6.238], [1.143, 9.414, 5.549], [7.628, 5.825, 17.846], [8.423, 9.337, 10.139], [4.306, 6.373, 5.682], [8.108, 4.556, 6.737], [7.948, 8.412, 7.37], [8.141, 2.042, 5.485], [1.611, 10.299, 12.414], [7.777, 2.661, 9.359], [7.947, 5.808, 13.878], [1.79, 2.338, 10.629], [5.155, 6.075, 11.424], [8.178, 8.204, 5.749], [6.879, 1.062, 11.474], [1.36, 10.481, 7.954], [1.685, 6.778, 5.555], [3.953, 9.24, 11.416], [6.947, 9.311, 9.4], [1.517, 4.423, 15.283], [8.206, 0.493, 6.039], [6.148, 6.028, 7.486], [9.396, 5.387, 13.215], [6.993, 0.261, 7.134], [0.018, 1.916, 15.344], [2.373, 9.025, 11.649], [1.627, 2.932, 8.083], [8.802, 3.104, 6.562], [9.87, 9.707, 9.412], [5.395, 8.51, 7.067], [6.852, 3.969, 8.988], [9.069, 2.7, 10.358], [4.2, 6.355, 10.122], [9.749, 0.4, 6.553], [2.838, 5.842, 6.209], [2.196, 3.398, 9.52], [8.255, 6.357, 10.587], [6.699, 6.199, 10.937], [6.639, 9.308, 7.802], [1.596, 1.596, 5.863], [9.441, 2.468, 14.28], [2.412, 4.269, 5.923], [4.888, 7.246, 12.521], [6.724, 1.561, 9.918], [9.667, 7.594, 5.56], [8.064, 9.692, 5.044], [3.222, 5.445, 9.252], [0.899, 9.18, 8.804], [7.376, 5.182, 8.054], [8.419, 6.016, 9.005], [9.818, 3.897, 13.59], [3.754, 3.873, 9.182], [4.436, 6.564, 22.144], [4.106, 8.314, 23.955], [2.957, 10.064, 23.529], [6.915, 4.814, 23.909], [1.254, 6.946, 17.695], [9.359, 8.317, 23.953], [6.958, 10.068, 21.95], [0.496, 1.396, 20.345], [0.294, 1.314, 22.423], [8.454, 1.262, 17.176], [5.55, 4.814, 22.431], [8.682, 3.687, 18.987], [2.96, 3.064, 23.527], [1.663, 4.82, 23.905], [3.306, 2.951, 17.41], [6.963, 6.558, 21.948], [6.104, 3.229, 17.866], [6.738, 1.834, 16.449], [4.434, 3.064, 22.136], [4.432, 10.067, 22.145], [9.685, 6.568, 22.14], [1.661, 1.314, 23.895], [9.358, 4.82, 23.956], [6.528, 10.217, 19.741], [9.684, 1.468, 13.021], [8.214, 6.565, 23.533], [5.548, 1.317, 22.434], [9.356, 1.31, 23.951], [8.212, 3.066, 23.538], [5.66, 0.515, 17.992], [1.708, 3.068, 21.943], [2.038, 3.193, 19.796], [1.335, 6.394, 19.764], [6.964, 3.065, 21.951], [9.354, 7.451, 16.085], [9.684, 3.068, 22.147], [9.761, 6.275, 19.124], [0.718, 6.189, 15.787], [9.678, 10.065, 22.134], [6.917, 8.314, 23.901], [9.568, 1.669, 18.709], [1.708, 10.062, 21.942], [1.712, 6.564, 21.943], [6.755, 3.051, 19.773], [1.502, 2.823, 16.323], [4.103, 1.319, 23.955], [3.141, 7.775, 17.301], [2.96, 6.564, 23.53], [5.581, 1.473, 20.375], [3.7, 0.767, 17.581], [4.762, 6.509, 19.756], [5.717, 4.764, 20.297], [0.616, 4.592, 20.359], [4.754, 6.443, 17.799], [0.299, 4.819, 22.428], [3.088, 6.224, 15.829], [1.665, 8.316, 23.9], [7.995, 1.28, 19.869], [5.297, 2.97, 15.31], [8.212, 10.064, 23.531], [6.914, 1.319, 23.91], [1.526, 10.19, 19.774], [2.913, 1.276, 19.418], [4.105, 4.81, 23.95], [0.298, 8.318, 22.425], [5.546, 8.316, 22.431], [0.768, 2.838, 18.202], [7.845, 9.121, 18.754], [9.971, 4.902, 16.871], [5.576, 8.363, 20.248], [0.558, 8.352, 20.209], [9.929, 9.689, 14.374], [10.42, 6.462, 13.858], [9.563, 8.328, 18.123], [6.257, 3.894, 13.698], [6.842, 8.44, 15.421], [1.918, 8.312, 15.459], [4.604, 4.521, 16.733], [2.084, 7.729, 12.54], [3.058, 7.539, 19.455], [4.902, 4.689, 12.185], [5.684, 5.527, 15.235], [1.411, 10.173, 14.612], [2.473, 0.987, 15.88], [0.004, 1.316, 11.17], [2.603, 9.662, 18.12], [3.005, 4.971, 19.619], [7.334, 6.474, 15.965], [7.965, 2.674, 14.941], [5.992, 0.416, 15.292], [8.625, 8.399, 13.78], [8.276, 0.033, 11.264], [3.356, 7.241, 14.049], [0.036, 10.343, 18.39]]}, "structure_after_r2SCAN": {"cell_angstrom": [10.5, 10.5, 29.0], "elements": "O Si Si O O Si Si O O Si O O O O O O Si Si O O O O O Si O O O O O Si O O Si Si Si O O O O O Si O Si O O Si O Si O O O O O O Si Si Si O Si O Si O O O O O Si Si Si O O O O O Hf O O O O O Hf O Hf O Hf O O O O Hf O O O O O Hf O Hf Hf O Hf O O Hf Hf O O O O Hf O O Hf O O Hf Hf O Hf Hf O Hf Hf O O O Hf O O O O Hf O Hf O O Hf Hf O O O O O O O Ce Ce O O In O O O O In O Ce O O In O O Ce O In O", "tags": "1000100101101101111100110000111110100111001011001001100111001011001001112222122121212212112222211222212112121122122112121111112121122112221111111111111111111111111111", "positions_angstrom": [[4.452, 9.134, 16.537], [0.858, 0.258, 6.431], [0.683, 7.931, 6.083], [0.767, 7.976, 7.713], [7.015, 2.32, 12.32], [5.648, 7.048, 6.338], [1.409, 3.101, 6.496], [1.721, 4.963, 9.881], [6.904, 7.275, 5.285], [5.195, 9.118, 12.454], [9.079, 5.492, 11.608], [8.52, 2.298, 7.959], [4.586, 9.219, 14.04], [5.668, 0.153, 11.964], [2.857, 6.079, 7.803], [6.807, 8.678, 12.696], [8.973, 5.072, 18.267], [5.578, 9.196, 15.383], [8.704, 7.901, 10.852], [1.72, 8.948, 10.128], [10.346, 3.455, 6.238], [1.143, 9.414, 5.549], [7.54, 5.757, 17.91], [8.412, 9.31, 10.122], [4.306, 6.373, 5.682], [8.108, 4.556, 6.737], [7.948, 8.412, 7.37], [8.141, 2.042, 5.485], [1.396, 10.292, 12.451], [7.757, 2.656, 9.344], [7.818, 5.534, 13.901], [1.755, 2.328, 10.631], [5.098, 6.109, 11.467], [8.178, 8.204, 5.749], [6.859, 1.023, 11.398], [1.36, 10.481, 7.954], [1.685, 6.778, 5.555], [3.798, 9.325, 11.561], [6.929, 9.284, 9.398], [1.455, 4.433, 15.333], [8.206, 0.493, 6.039], [6.148, 6.028, 7.486], [9.28, 5.286, 13.212], [6.993, 0.261, 7.134], [0.063, 1.874, 15.192], [2.224, 9.059, 11.693], [1.627, 2.932, 8.083], [8.802, 3.104, 6.562], [9.852, 9.68, 9.39], [5.395, 8.51, 7.067], [6.852, 3.969, 8.988], [9.025, 2.694, 10.37], [4.123, 6.376, 10.17], [9.749, 0.4, 6.553], [2.838, 5.842, 6.209], [2.172, 3.401, 9.526], [8.183, 6.368, 10.599], [6.616, 6.27, 10.917], [6.639, 9.308, 7.802], [1.596, 1.596, 5.863], [9.375, 2.402, 14.209], [2.412, 4.269, 5.923], [4.804, 7.31, 12.532], [6.7, 1.54, 9.853], [9.667, 7.594, 5.56], [8.064, 9.692, 5.044], [3.179, 5.453, 9.269], [0.899, 9.18, 8.804], [7.376, 5.182, 8.054], [8.39, 6.021, 9.022], [9.814, 3.802, 13.497], [3.728, 3.888, 9.222], [4.358, 6.534, 22.128], [4.028, 8.284, 23.939], [2.879, 10.034, 23.514], [6.837, 4.784, 23.893], [1.178, 6.939, 17.675], [9.281, 8.287, 23.937], [6.879, 10.038, 21.934], [0.457, 1.366, 20.346], [0.216, 1.284, 22.407], [8.578, 1.354, 17.14], [5.472, 4.784, 22.415], [8.642, 3.669, 19.083], [2.882, 3.034, 23.511], [1.584, 4.79, 23.89], [3.192, 2.964, 17.508], [6.885, 6.528, 21.932], [6.14, 3.118, 17.852], [6.772, 1.607, 16.44], [4.355, 3.034, 22.12], [4.354, 10.037, 22.129], [9.606, 6.538, 22.124], [1.583, 1.284, 23.88], [9.28, 4.79, 23.94], [6.448, 10.18, 19.736], [9.55, 1.359, 12.979], [8.135, 6.535, 23.517], [5.47, 1.286, 22.418], [9.278, 1.28, 23.935], [8.134, 3.035, 23.522], [5.619, 0.474, 17.929], [1.63, 3.038, 21.927], [1.982, 3.178, 19.795], [1.271, 6.384, 19.76], [6.886, 3.035, 21.935], [9.229, 7.369, 16.105], [9.606, 3.038, 22.131], [9.694, 6.271, 19.134], [0.634, 6.187, 15.784], [9.6, 10.034, 22.118], [6.839, 8.284, 23.885], [9.524, 1.656, 18.78], [1.63, 10.032, 21.926], [1.634, 6.534, 21.927], [6.7, 3.016, 19.786], [1.416, 2.834, 16.354], [4.024, 1.289, 23.939], [3.071, 7.772, 17.27], [2.882, 6.533, 23.515], [5.496, 1.432, 20.342], [3.636, 0.763, 17.585], [4.685, 6.473, 19.739], [5.63, 4.716, 20.268], [0.554, 4.569, 20.331], [4.643, 6.366, 17.779], [0.221, 4.788, 22.412], [2.973, 6.339, 15.744], [1.587, 8.286, 23.884], [7.908, 1.228, 19.856], [5.204, 2.483, 15.377], [8.133, 10.034, 23.516], [6.836, 1.289, 23.894], [1.476, 10.149, 19.762], [2.843, 1.247, 19.416], [4.027, 4.78, 23.934], [0.22, 8.288, 22.409], [5.468, 8.286, 22.415], [0.684, 2.827, 18.212], [7.75, 9.137, 18.669], [9.86, 4.87, 16.892], [5.504, 8.337, 20.226], [0.486, 8.324, 20.199], [9.69, 9.722, 14.609], [10.252, 6.394, 13.887], [9.472, 8.3, 18.104], [6.026, 3.614, 13.741], [6.584, 7.935, 15.344], [1.757, 8.423, 15.451], [4.637, 4.341, 16.935], [1.906, 7.708, 12.487], [2.992, 7.53, 19.429], [4.874, 4.725, 12.232], [5.64, 5.106, 15.339], [1.163, 10.3, 14.711], [2.405, 1.021, 15.93], [-0.046, 1.304, 11.154], [2.549, 9.652, 18.094], [2.946, 4.961, 19.633], [7.35, 6.098, 15.938], [7.919, 2.598, 14.9], [6.556, -0.045, 15.326], [8.467, 8.382, 13.939], [8.252, 0.031, 11.201], [3.186, 7.407, 14.022], [-0.04, 10.299, 18.424]]}, "run_times": ["melt and quench of 2 cells with the learned potential PET-MAD, 64 runs (166 atoms): 2,064 to 6,425 s each on 4 vCPUs (AMD EPYC, Intel Xeon).", "r²SCAN relaxation, 127 runs (166 atoms): 439 to 4,465 s each on 16 vCPUs (AMD EPYC, Intel Xeon).", "HSE06 single point, 4 runs (166 atoms): 802 to 1,595 s each on 16 vCPUs (AMD EPYC, Intel Xeon).", "r²SCAN relaxation, with no result as it passed its time limit: 21,604 s on 16 vCPUs (AMD EPYC)."]}